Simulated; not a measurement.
{"formula": "Mg2Nb2O7", "space_group": "P-1", "property": "Seebeck coefficient against doping and temperature", "of": {"carriers": "holes"}, "method": {"name": "Boltzmann equation at a constant relaxation time, on r²SCAN's bands with spin–orbit coupling", "program": "The DFT code and BoltzTraP2 26.3.1", "known_error": "In our only tests with gaps over 1 eV in r²SCAN, on three oxides and TiCoSb, whose gaps reach 2.2 eV, it fell short of all 14 measured coefficients, typically by a third. Our checks add no k-points between the lines that a note describes, so a value can occasionally be off by several times what they show, above all where many bands cross near an edge, as in a supercell."}, "notes": ["Each mass is that of one parabolic band with as many holes and the same conductivity or Seebeck coefficient.", "The values without an axis are for grains of all orientations side by side. In so low a symmetry the axes are the conductivity's principal ones, which are found anew at each doping and temperature.", "While one sign of carrier conducts, the coefficient depends on how the relaxation time changes with energy, and not on its length. The second set of values has scattering in proportion to the density of states, which in doped crystals missed measurements by more, nearly always falling short, and sometimes had the wrong sign.", "Doping only moves the Fermi level in the static crystal's bands, which is crude at 10²¹ per cm³. Phonon drag and polarons are left out, and whether the crystal can be so doped or so heated isn't calculated.", "The remaining notes are on the crystal's structure and ground state.", "In a wide-gap oxide of Ti, V, Nb, Ta, Mo or W, the gap in r²SCAN is typically 0 to 15% below the measured edge of absorption, by our tests."], "caution": "Some of these results are doubtful; see the notes after them.", "values": {"net_doping_per_cm3": [1e+18, 1e+19, 1e+20, 1e+21], "seebeck_coefficient_microvolt_per_K": {"300 K": [684, 486, 292, 131], "600 K": [776, 578, 380, 189], "900 K": [814, 616, 418, 221]}, "seebeck_coefficient_with_scattering_by_density_of_states_microvolt_per_K": {"300 K": [611, 413, 219, 61], "600 K": [713, 515, 318, 136], "900 K": [768, 569, 372, 180]}, "seebeck_coefficient_by_axis_microvolt_per_K": {"best conducting": {"300 K": [682, 484, 292, 137], "600 K": [783, 585, 387, 196], "900 K": [816, 617, 419, 220]}, "second": {"300 K": [702, 504, 309, 130], "600 K": [773, 574, 376, 182], "900 K": [814, 616, 418, 223]}, "third": {"300 K": [656, 458, 263, 94], "600 K": [745, 547, 349, 161], "900 K": [805, 607, 409, 218]}}, "conductivity_over_relaxation_time_1e18_per_ohm_m_s": {"300 K": [0.0067, 0.067, 0.65, 5.4], "600 K": [0.0047, 0.047, 0.46, 4.2], "900 K": [0.0035, 0.035, 0.35, 3.3]}, "conductivity_over_relaxation_time_by_axis_1e18_per_ohm_m_s": {"best conducting": {"300 K": [0.012, 0.12, 1.2, 10], "600 K": [0.0088, 0.088, 0.88, 8.1], "900 K": [0.0068, 0.068, 0.68, 6.4]}, "second": {"300 K": [0.0049, 0.049, 0.49, 4.2], "600 K": [0.0037, 0.037, 0.36, 3.2], "900 K": [0.0027, 0.027, 0.27, 2.5]}, "third": {"300 K": [0.0029, 0.028, 0.27, 1.8], "600 K": [0.0015, 0.015, 0.15, 1.2], "900 K": [0.0011, 0.011, 0.1, 0.91]}}, "fermi_level_below_the_valence_band_top_eV": {"300 K": [-0.14, -0.08, -0.02, 0.06], "600 K": [-0.35, -0.23, -0.11, 0.02], "900 K": [-0.58, -0.4, -0.22, -0.03]}, "conductivity_mass_in_electron_masses": {"300 K": [4.2, 4.2, 4.3, 5.2], "600 K": [6.0, 6.0, 6.1, 6.8], "900 K": [8.0, 8.0, 8.0, 8.7]}, "seebeck_mass_in_electron_masses": {"300 K": [4.4, 4.4, 4.4, 5.0], "600 K": [4.5, 4.5, 4.5, 4.4], "900 K": [4.0, 4.0, 4.0, 3.8]}, "highest_power_factor_over_relaxation_time_1e10_W_per_m_K2_s": {"300 K": 9.2, "600 K": 15, "900 K": 16}, "doping_at_that_power_factor_per_cm3": {"300 K": 9e+20, "600 K": 1e+21, "900 K": 1e+21}, "seebeck_coefficient_at_that_power_factor_microvolt_per_K": {"300 K": 137, "600 K": 189, "900 K": 221}, "gap_of_these_bands_eV": 3.91}, "structure": {"cell": {"a": 5.276, "b": 5.391, "c": 10.373, "alpha": 103.7, "beta": 95.19, "gamma": 100.25}, "sites": [["Mg", "2i", 0.0057, 0.2912, 0.0861], ["Mg", "2i", 0.0092, 0.2887, 0.5722], ["Nb", "2i", 0.3737, 0.3167, 0.8563], ["Nb", "2i", 0.4283, 0.2435, 0.3625], ["O", "2i", 0.1462, 0.4675, 0.7615], ["O", "2i", 0.1606, 0.0787, 0.9183], ["O", "2i", 0.1466, 0.0655, 0.4165], ["O", "2i", 0.2765, 0.5653, 0.5042], ["O", "2i", 0.291, 0.5966, 0.0227], ["O", "2i", 0.3356, 0.3664, 0.2194], ["O", "2i", 0.4418, 0.0598, 0.7056]], "relaxed_in": "r²SCAN", "starting_structure": "a guess, made by putting other elements into another crystal's structure, and relaxing or resizing it with learned potentials"}, "ground_state": {"method": "r²SCAN", "program": "dft", "energy_above_hull_meV_per_atom": 45, "magnetic_order": "none"}, "notes_on_the_results": {"notes": ["The bands have a gap of 3.91 eV, against a gap of 3.92 eV without spin–orbit coupling.", "Within 0.3 eV of their top, the valence bands have maxima at the zone-boundary point k = (0, 0.5, 0) (one valley) and at the zone-boundary point k = (0, 0.5, −0.5) (one valley, 0.07 eV lower). Here k is in the reciprocal axes of the conventional cell. Valleys with a barrier of under 15 meV between them count as one. Where two bands cross, the interpolation can make the crossing look like a valley.", "The sums count the calculated bands' states within 1.2 eV of the band edges, with BoltzTraP2's limit on the Fermi function's argument (fd._FD_XMAX) set to 60. For the second set, our script finds the mean squared velocity at each energy in bins of 0.005 meV, on up to eight randomly shifted k-meshes.", "BoltzTraP2 interpolated the bands from 996 k-points that symmetry leaves distinct, and misses further points near the edges by about 1 meV. The crystal's lattice planes lie up to 10.0 Å apart, so each k-point near a band edge was put on a line of 16 across the zone, at right angles to those planes. As a check, the sums were repeated with lines of half as many, and with a Fourier series that is smoother from one line to the next, each time with other random shifts. That changes the given tables of Seebeck coefficients and conductivities by 2% or less, with a coefficient's size taken as at least 86 μV/K and at most 500.", "The highest power factor is sought among the dopings of 10¹⁷ to 10²¹ per cm³ that give the coefficient the carriers' own sign, and leave the Fermi level within 0.5 eV of the gap. At 600 and 900 K it is still rising at one of those limits.", "The remaining notes are on the crystal's structure and ground state.", "The crystal's relaxation moved far from the starting structure."]}, "run_times": {"this_property": ["r²SCAN+SOC single point with band energies, 2 runs (22 atoms, 40 k-points): 47 s (bands at 82 k-points) and 47 s (bands at 84 k-points) on 16 vCPUs (AMD EPYC).", "r²SCAN+SOC single point with band energies, 4 runs (22 atoms, 40 k-points, bands at 217 k-points): 78 s to 3.3 min each on 16 vCPUs (Intel Xeon), summing to 8.6 min.", "BoltzTraP2, band interpolation and Boltzmann transport, 3 runs (22 atoms, 19 bands): from 31 s (500 irreducible k-points) to 49 s (996 irreducible k-points) on 4 vCPUs (AMD EPYC), summing to 2.1 min.", "BoltzTraP2, band interpolation and search for valleys (22 atoms, 19 bands, 134 irreducible k-points): 2 s on 4 vCPUs (AMD EPYC).", "Together these used 2.9 vCPU-hours."]}}